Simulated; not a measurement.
{"formula": "BaPtRuO6", "space_group": "P312", "property": "magnetic moments under pressure", "method": {"name": "r²SCAN, from cells of slightly less and more volume with the shape and atoms relaxed, at 0 K", "program": "dft", "known_error": "In our tests of r²SCAN on three strongly magnetic metals, the net moment's fall with pressure was within 12% of the measured one in two of them, but three times too small in YFe₂, and in 29 crystals whose d ln m/d ln V was 1 or more, another meta-GGA found no magnetic order in half, and typically differed by a factor of two in the rest."}, "notes": ["The values leave out spin–orbit coupling.", "The remaining notes are on the crystal's structure and ground state.", "Without a U, r²SCAN can turn an insulating oxide or halide with moments into a metal.", "The magnetic orders were compared without spin–orbit coupling, which is strong on Ru, and can change which is lowest.", "r²SCAN can give a metal moments that are too large, or that the real one lacks, and can choose the wrong order."], "caution": "The crystal's structure or ground state is in some doubt; see the notes after the results.", "structure": {"cell": {"a": 5.267, "c": 5.653}, "sites": [["Ba", "1a", 0, 0, 0], ["Pt", "1d", "1/3", "2/3", 0.5], ["Ru", "1f", "2/3", "1/3", 0.5], ["O", "6l", 0.3861, 0.0072, 0.3111]], "relaxed_in": "r²SCAN", "starting_structure": "a calculated one from the Alexandria database"}, "values": {"log_moment_slope_with_log_volume": 0.14, "hydrostatic_bulk_modulus_GPa": 89.2}, "ground_state": {"method": "r²SCAN", "program": "dft", "energy_above_hull_meV_per_atom": 30, "magnetic_order": "ferromagnetic"}, "notes_on_the_results": {"notes": ["With 2% less and more volume (steps of 0.02 in ln V), and the shape and atoms relaxed, in the same magnetic order, the pressure changes by +1.86 and −1.71 GPa, which is a bulk modulus of 89.2 GPa. Each 1% of volume changes a by 0.16% and c by 0.68%.", "The integral of the spin density's size, which is 0.26 μB per atom, changes by −0.29% when squeezed and by +0.27% when stretched, so d ln m/d ln V is 0.14. The net moment doesn't change.", "The remaining notes are on the crystal's structure and ground state.", "The Ru ions lie on a symmetry axis and, by a rough count from the net moment, may have their d level partly filled. Uniform strains that split it led to no clearly lower state, but no run started from a Jahn–Teller distortion that alternates from ion to ion. So r²SCAN could have missed a gap that needs such a distortion, or an order of the orbitals or charges."]}, "run_times": {"this_property": ["r²SCAN relaxation in a fixed cell, 5 runs (9 atoms, 900 k-points, spin-polarised): from 19 s (1 step) to 44 s (4 steps) on 16 vCPUs (AMD EPYC), summing to 2.9 min."]}}